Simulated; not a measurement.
{"material": "amorphous Al₆₁Hf₃₄Si₅ oxide", "family": "amorphous high-κ oxides", "design": {"base": "Al", "second": "Si", "second_percent": 5, "third": "Hf", "third_percent": 34, "fourth": null, "fourth_percent": 0, "nitrogen": 0}, "nominal_atomic_percent": {"Al": 22.63, "Hf": 12.62, "O": 62.89, "Si": 1.86}, "method": "One cell of this glass, which learned potentials quenched from the melt and DFT then relaxed. One cell's values scatter about the glass's. Springs kept the hot anions from pairing. So fast a quench leaves more disorder than a real glass has, and the composition may really crystallise or unmix. VASP then calculated the cells in r²SCAN+rVV10 at one k-point, without spin. A cell counts as relaxed if no force is over 0.15 eV/Å. A learned potential proposes how the ions follow a strain or a field, and directions in which it slides are pinned. That can leave one cell's modulus a fifth too high. The moduli are Voigt's averages, an upper bound. Neighbours are counted within 1.32 times the cation's usual distance to its three nearest anions, and their means are over the cations. The mean bond length averages each kind of bond's median. The formation energy is from the elements' crystals and molecules, whose runs had their own cutoff and k-meshes, with no correction. The electrons' responses are plain r²SCAN's. The spectrum is of independent electrons on a finer mesh, with the empty bands raised by HSE06's shift. Tauc's line is fitted where α is 30,000 to 200,000 per cm, and no gap is given where it ends well below the cells' lowest transitions. The index is at 633 nm, from ε∞ in a finite field, with that spectrum's dispersion.", "check_against_measurements": {"summary": "Against measurements on dense films and bulk glasses of oxides and oxynitrides, this method's mean error, and its root-mean-square error in a change, were: density 1% low and 5% (45 cases); Young's modulus 18% low and 21% (29 cases); index 1% high and 3% (34 cases); dielectric constant κ 3% low and 37% (76 cases); Tauc gap 13% low and 23% (31 cases, and 1 with no value). Over amorphous materials of all sorts, they were 1% high and 2% for 50 bond lengths, and 1% high and 13% for 53 coordination numbers. No formation energy or thermal conductivity was compared.", "properties": {"density": {"bar": "met", "least_change_taken_as_resolved": "12%"}, "Young's modulus": {"bar": "missed, with an error in a change of 21% (23% among films), against a bar of 11% and 64% for predicting no change", "least_change_taken_as_resolved": "26%"}, "refractive index": {"bar": "missed, with an error in a change of 4.1% among films, against a bar of 3.5% and 19% for predicting no change", "least_change_taken_as_resolved": "7%"}, "dielectric constant κ": {"bar": "missed, with an error in a change of 37% (45% among films), against a bar of 15% and 90% for predicting no change", "least_change_taken_as_resolved": "57%"}, "Tauc gap": {"bar": "missed, with an error in a change of 23%, against a bar of 9% and 39% for predicting no change", "least_change_taken_as_resolved": "26%"}, "mean bond length": {"bar": "missed, with an error in a change of 2.7% among films, against a bar of 2% and 22% for predicting no change", "least_change_taken_as_resolved": "4%"}, "mean coordination number": {"bar": "missed, with an error in a change of 13% (15% among films), against a bar of 10% and 69% for predicting no change", "least_change_taken_as_resolved": "17%"}}}, "atoms_in_the_cell": {"Al": 22, "Hf": 12, "O": 61, "Si": 2}, "density_g_per_cm3": 5.816, "youngs_modulus_gpa": 157.435, "mean_coordination": 5.194, "mean_bond_length_angstrom": 1.922, "formation_energy_ev_per_atom": -3.399, "static_dielectric_constant": 13.774, "refractive_index": 1.85, "tauc_gap_ev": 6.128, "bulk_modulus_gpa": 135.921, "shear_modulus_gpa": 60.23, "electronic_dielectric_constant": 3.354, "hse06_gap_between_levels_at_gamma_ev": 5.882, "failures": [], "structure_from_the_learned_potential": {"cubic_cell_side_angstrom": 10.248, "positions_angstrom": {"Al": [[5.408, 5.653, 5.588], [8.939, 1.006, 8.834], [1.726, 4.569, 3.124], [7.018, 7.347, 1.63], [0.193, 3.561, 5.094], [2.174, 3.53, 10.058], [6.752, 4.81, 3.163], [4.852, 9.044, 1.863], [0.167, 4.316, 7.717], [5.251, 8.621, 4.721], [7.642, 9.868, 4.241], [3.338, 0.311, 4.42], [6.981, 8.52, 9.036], [8.175, 2.252, 4.03], [9.328, 6.309, 3.58], [0.15, 8.515, 5.594], [7.786, 5.786, 8.996], [4.643, 10.082, 9.313], [7.807, 7.238, 6.103], [0.338, 7.892, 8.599], [2.327, 7.793, 3.615], [10.103, 8.54, 1.539]], "Hf": [[5.806, 0.983, 6.755], [4.626, 3.632, 8.23], [4.019, 5.491, 1.593], [10.228, 5.468, 0.483], [1.972, 1.46, 7.232], [7.626, 0.283, 1.099], [3.938, 3.285, 4.728], [2.68, 6.337, 6.549], [1.65, 0.185, 10.237], [6.939, 3.394, 0.559], [0.423, 0.528, 3.353], [3.891, 1.902, 1.794]], "O": [[8.444, 4.77, 0.355], [9.472, 9.7, 4.652], [0.753, 8.522, 10.207], [1.991, 3.635, 4.664], [7.642, 6.307, 2.986], [3.731, 10.178, 0.889], [5.319, 4.678, 4.128], [8.308, 8.638, 1.755], [8.518, 3.449, 5.416], [2.672, 3.067, 8.354], [8.257, 0.777, 2.954], [5.149, 1.702, 8.743], [0.457, 2.835, 6.745], [3.903, 5.872, 8.294], [5.982, 9.688, 8.043], [1.774, 7.747, 5.301], [4.297, 8.295, 9.354], [10.062, 8.774, 7.248], [6.37, 4.426, 9.13], [2.35, 0.943, 2.972], [8.031, 1.781, 7.544], [7.628, 3.383, 2.795], [6.189, 3.234, 6.713], [7.114, 1.134, 5.113], [7.15, 7.056, 10.155], [10.242, 0.184, 1.37], [6.039, 9.452, 0.418], [0.468, 0.984, 8.76], [8.313, 9.712, 9.439], [2.767, 6.488, 0.349], [1.04, 8.719, 2.906], [10.021, 2.277, 3.947], [4.604, 9.99, 5.619], [3.908, 2.048, 6.398], [5.17, 7.272, 1.849], [0.694, 4.156, 9.336], [5.92, 4.837, 1.596], [3.448, 3.738, 2.675], [1.426, 4.391, 1.394], [4.052, 4.706, 6.289], [4.503, 1.609, 3.767], [8.282, 1.908, 0.021], [2.052, 7.444, 8.18], [6.134, 9.334, 3.165], [0.079, 4.904, 3.837], [3.72, 8.904, 3.484], [1.006, 5.357, 6.608], [7.476, 7.224, 7.821], [2.169, 1.989, 0.627], [4.498, 7.14, 5.46], [2.683, 6.131, 3.152], [8.596, 4.434, 7.777], [10.045, 6.77, 2.001], [1.826, 0.439, 5.436], [6.968, 8.593, 5.349], [5.895, 1.76, 1.285], [7.08, 5.744, 5.662], [9.317, 7.151, 5.125], [2.906, 0.192, 8.599], [9.695, 6.452, 9.04], [3.931, 3.907, 0.141]], "Si": [[7.822, 3.275, 6.878], [3.324, 7.082, 9.21]]}}, "structure_relaxed_by_dft": {"cubic_cell_side_angstrom": 10.246, "positions_angstrom": {"Al": [[5.404, 5.656, 5.575], [8.937, 1.004, 8.835], [1.73, 4.57, 3.129], [7.019, 7.349, 1.639], [0.198, 3.57, 5.1], [2.169, 3.53, 10.062], [6.751, 4.794, 3.131], [4.853, 9.042, 1.862], [0.163, 4.318, 7.721], [5.246, 8.626, 4.712], [7.645, 9.87, 4.243], [3.336, 0.315, 4.409], [6.982, 8.522, 9.052], [8.184, 2.256, 4.027], [9.321, 6.309, 3.587], [0.143, 8.513, 5.602], [7.782, 5.786, 9.0], [4.644, 10.089, 9.31], [7.795, 7.242, 6.115], [0.341, 7.889, 8.602], [2.329, 7.793, 3.619], [10.101, 8.534, 1.543]], "Hf": [[5.811, 0.985, 6.753], [4.611, 3.639, 8.214], [4.018, 5.483, 1.594], [10.223, 5.465, 0.485], [1.971, 1.456, 7.237], [7.623, 0.289, 1.109], [3.946, 3.283, 4.724], [2.677, 6.337, 6.534], [1.649, 0.186, 10.242], [6.929, 3.38, 0.526], [0.416, 0.528, 3.354], [3.886, 1.903, 1.791]], "O": [[8.44, 4.752, 0.351], [9.47, 9.699, 4.66], [0.757, 8.511, 10.212], [1.996, 3.637, 4.665], [7.635, 6.297, 2.989], [3.74, 10.175, 0.886], [5.33, 4.677, 4.115], [8.309, 8.637, 1.773], [8.518, 3.449, 5.414], [2.669, 3.056, 8.361], [8.275, 0.777, 2.96], [5.157, 1.708, 8.749], [0.458, 2.837, 6.748], [3.905, 5.864, 8.284], [5.984, 9.688, 8.043], [1.765, 7.75, 5.302], [4.295, 8.299, 9.345], [10.062, 8.778, 7.257], [6.367, 4.433, 9.111], [2.35, 0.946, 2.958], [8.018, 1.782, 7.549], [7.63, 3.369, 2.776], [6.176, 3.231, 6.704], [7.119, 1.142, 5.113], [7.156, 7.053, 10.168], [10.238, 0.182, 1.366], [6.047, 9.437, 0.419], [0.471, 0.982, 8.762], [8.316, 9.711, 9.449], [2.775, 6.483, 0.343], [1.04, 8.719, 2.909], [10.031, 2.287, 3.948], [4.602, 9.998, 5.612], [3.907, 2.059, 6.407], [5.169, 7.268, 1.855], [0.697, 4.159, 9.338], [5.918, 4.829, 1.575], [3.451, 3.738, 2.681], [1.436, 4.396, 1.396], [4.044, 4.712, 6.273], [4.507, 1.604, 3.764], [8.292, 1.904, 0.025], [2.05, 7.437, 8.173], [6.137, 9.34, 3.161], [0.082, 4.912, 3.842], [3.717, 8.912, 3.481], [1.001, 5.357, 6.608], [7.482, 7.237, 7.834], [2.168, 1.988, 0.624], [4.489, 7.14, 5.432], [2.686, 6.132, 3.158], [8.594, 4.431, 7.783], [10.041, 6.767, 2.007], [1.827, 0.442, 5.425], [6.961, 8.596, 5.348], [5.901, 1.747, 1.289], [7.073, 5.739, 5.705], [9.302, 7.155, 5.131], [2.911, 0.195, 8.599], [9.7, 6.443, 9.039], [3.928, 3.903, 0.14]], "Si": [[7.814, 3.28, 6.876], [3.326, 7.082, 9.199]]}}, "run_times": ["melt and quench on the learned potential PET-MAD-S 1.6 (with VASP's single points, to correct its pressure), 6 runs (97 to 102 atoms): 6,809 to 13,868 s each on 4 vCPUs (AMD EPYC).", "r²SCAN+rVV10 relaxation in VASP, 6 runs (97 to 102 atoms): 193 to 931 s each on 16 vCPUs (AMD EPYC, Intel Xeon).", "r²SCAN response to a field in VASP, 4 runs (97 to 102 atoms): 1,054 to 1,412 s each on 16 vCPUs (AMD EPYC, Intel Xeon).", "r²SCAN+rVV10 force constants in VASP, 4 runs (97 to 102 atoms): 514 to 905 s each on 16 vCPUs (AMD EPYC).", "r²SCAN+rVV10 elastic constants in VASP, 5 runs (97 to 102 atoms): 698 to 3,929 s each on 16 vCPUs (AMD EPYC, Intel Xeon).", "HSE06 levels in VASP, 4 runs (97 to 102 atoms): 99 to 198 s each on 16 vCPUs (AMD EPYC, Intel Xeon).", "r²SCAN optical spectrum in VASP, 4 runs (97 to 102 atoms): 380 to 571 s each on 16 vCPUs (AMD EPYC, Intel Xeon).", "r²SCAN+rVV10 elastic constants in VASP, with no result: 975 s on 16 vCPUs (AMD EPYC)."]}